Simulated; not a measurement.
{"formula": "Al3CrS6", "space_group": "R3", "property": "magnetocrystalline anisotropy and orbital moments", "method": {"name": "r²SCAN with spin–orbit coupling, in the projected form, by second variation", "program": "dft", "known_error": "On insulators with first-row d³ or high-spin d⁵ ions in our tests, it missed the measured anisotropy by up to 0.35 meV per magnetic atom. On eight of those in the DFT code, second variation missed by up to 0.13 meV, which was half of that crystal's measured value, and gave the wrong sign for one with a tiny anisotropy. r²SCAN has no unique form for spins that can tilt. On 60 random magnets with small cells, in the DFT code but with older PAW data and coarser k-meshes, the spin–orbit part in its multicollinear form, which we trust less, differed from the projected form's by a median of 21%, and had the other sign for 6. In the projected form, second variation came within 10% of self-consistent runs for 56 of the 58 of those that had both."}, "notes": ["These values belong to the calculated collinear order, which may well not be the real one, and another order would have others.", "The anisotropy is for 0 K, and includes the dipolar energy. We haven't tested the orbital moments against measurements.", "An element's sites are numbered as they come in the structure.", "The remaining notes are on the crystal's structure and ground state.", "r²SCAN can choose the wrong magnetic order, or give one to a crystal that really has none."], "caution": "The crystal's structure or ground state is in some doubt; see the notes after the results.", "structure": {"cell": {"a": 6.009, "c": 16.947}, "sites": [["Al", "3a", 0, 0, 0], ["Al", "3a", 0, 0, 0.1782], ["Al", "3a", 0, 0, 0.4976], ["Cr", "3a", 0, 0, 0.8225], ["S", "9b", 0.0099, 0.3216, 0.0878], ["S", "9b", 0.0208, 0.6771, 0.5778]], "relaxed_in": "r²SCAN", "starting_structure": "a calculated one from the Alexandria database"}, "values": {"anisotropy_constant_MJ_per_m3": 0.0012, "anisotropy_energy_meV_per_magnetic_atom": 0.0014, "easy_axis": "[−0.10 1 −0.08]", "hard_axis": "[1 0.48 −0.15]", "direction_is_clear_of_the_known_error": false, "orbital_moments_μB": {"spins along [−0.10 1 −0.08]": {"Cr": -0.015}, "spins along [1 0.93 0.61]": {"Cr": -0.014}}}, "ground_state": {"method": "r²SCAN", "program": "dft", "energy_above_hull_meV_per_atom": 38, "magnetic_order": "antiferromagnetic"}, "notes_on_the_results": {"notes": ["In the calculated order, spins are opposed in 2/3 of the Cr–Cr pairs at 6.01 Å and in 2/3 at 6.63 Å. The real crystal's pattern can be another.", "Spin–orbit coupling is added to the collinear state by second variation. In r²SCAN the spin moments within atomic spheres are Cr ±2.70, S2 ±0.03 μB. Without spin–orbit coupling, and on a rough k-mesh, the gap is about 2.3 eV.", "The easiest direction comes out as [−0.10 1 −0.08]. Spins along [1 0.93 0.61] cost 0.0014 meV per magnetic atom more, and along [1 0.48 −0.15], the hardest, 0.0092. The barrier between the first two is K = 0.0012 MJ/m³, to within about 0.0001 from the k-points and their smearing. K is less than semilocal functionals usually miss by in an insulator, so which direction is easier isn't settled. The order has less symmetry than the crystal, and this is for the domain whose spins are reversed by the shortest step along [110] and kept by that along b.", "In meV per magnetic atom, the energy along [1 0.93 0.61] less that along [−0.10 1 −0.08] is made of −0.0010 from spin–orbit coupling in second variation and +0.0023 from the dipolar fields between the atoms (without a sample's shape). Half the change in each element's spin–orbit energy is Al +0.0000, Cr −0.0003, S −0.0007. That splits what two elements cause together equally between them, and would add up to the first part if second order were exact.", "Orbital moments are means over a site's atoms, projected on orthogonalised (Löwdin) atomic orbitals, in second variation, and positive where parallel to the atom's spin.", "The dipolar part is summed over the spin density of the run without spin–orbit coupling. It leaves out each atom's field on itself, taking an atom to be all the points that lie nearest to it. With touching spheres as the atoms, it would be +0.0017 meV per magnetic atom, in place of +0.0023.", "In its projected form, r²SCAN sees the spin density only along the direction that is being tested, so a tilt of the spins away from that direction has no exchange field.", "The finest k-mesh has 288 points, with a smearing of 0.05 eV. The directions are compared by their free energies at that smearing. The PAW data and the cutoff, of 528 eV, are the defaults of the DFT code.", "The remaining notes are on the crystal's structure and ground state.", "Without a U, the gap in r²SCAN of a compound with moments on an open d shell can be several times too narrow."]}, "run_times": {"this_property": ["r²SCAN single point (20 atoms, 36 k-points, spin-polarised): 42 s on 4 vCPUs (Intel Xeon).", "NumPy and SciPy, dipolar sum over the spin density: 17 s on 4 vCPUs (Intel Xeon).", "r²SCAN single point with force-theorem magnetic anisotropy, continued from the converged state (20 atoms, 36 k-points, 288-point k-mesh for the non-self-consistent bands, spin-polarised): 10 min on 4 vCPUs (Intel Xeon).", "Together these used 45 vCPU-minutes."]}}